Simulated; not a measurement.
{"formula": "BaAlIO6", "space_group": "P312", "property": "relaxed structure and formation energy", "method": {"name": "r²SCAN", "program": "our DFT code", "known_error": "On oxides and halides in our tests, it missed measured formation enthalpies by 0.07 eV per atom and volumes by 1% on average. Its competing phases and elements may have used any of our builds. Put on one zero, their energies agreed within 0.13 meV per atom in nine of ten, but about one magnetic run in fifty ended in another state."}, "notes": ["A learned potential took the relaxation's first steps, and DFT finished it. No distortion of lower symmetry was looked for, except any that an order of spins or orbitals brings, so the crystal may be unstable against one.", "The values with spin–orbit coupling rest on a further run, with no atom moved. All the others leave it out. In our tests on six compounds, our DFT code and VASP differed by 0.01 eV per atom on average in the coupling's effect on the formation energy.", "The hull is built from a list of measured and predicted phases of these elements, in the same method. Most of those were relaxed by a learned potential and then loosely by DFT, which in a few left the potential's cell as it was.", "The formation energy is relative to bcc Ba, fcc Al, solid I₂ and O₂ molecules.", "Our list of phases has no other structure of this formula, so none was compared.", "The gap in r²SCAN is typically 20 to 30% too narrow, by our tests."], "structure": {"cell": {"a": 5.065, "c": 5.833}, "sites": [["Ba", "1a", 0, 0, 0], ["Al", "1d", "1/3", "2/3", 0.5], ["I", "1f", "2/3", "1/3", 0.5], ["O", "6l", 0.3882, 0.0044, 0.6831]], "relaxed_in": "r²SCAN", "before_relaxation": {"source": "a calculated one, made by putting other elements into a structure from the Materials Project or the Crystallography Open Database and relaxing it with the learned potential PET-OMat", "space_group": "P312", "cell": {"a": 5.139, "c": 5.867}, "sites": [["Ba", "1a", 0, 0, 0], ["Al", "1d", "1/3", "2/3", 0.5], ["I", "1f", "2/3", "1/3", 0.5], ["O", "6l", 0.3904, 0.0037, 0.6853]]}}, "values": {"formation_energy_eV_per_atom": -1.945, "energy_above_hull_meV_per_atom": 0, "cohesive_energy_eV_per_atom": 4.6, "band_gap_eV": 3.6, "gap_is_direct": false, "least_direct_gap_eV": 3.71, "density_g_per_cm3": 4.96, "volume_Å3_per_atom": 14.4, "magnetic_order": "none", "formation_energy_with_spin_orbit_eV_per_atom": -1.935, "band_gap_with_spin_orbit_eV": 3.59, "least_direct_gap_with_spin_orbit_eV": 3.7, "dimensions_of_bonding": 3, "is_polar": false, "nearest_neighbours_Å": {"I–O": 1.89, "Al–O": 1.92, "Ba–O": 2.69}, "neighbours": {"Ba": "6 O at 2.69 Å [BaO₆ octahedron, angles 78 to 103°; 6 more O at 3.62 Å]", "Al": "6 O at 1.92 Å [AlO₆ octahedron, angles 79 to 99°]", "I": "6 O at 1.89 Å [IO₆ octahedron, angles 80 to 99°]", "O": "1 I at 1.89 Å, 1 Al at 1.92 Å (I–O–Al 101°) and 1 Ba at 2.69 Å"}, "lowest_mixture_of_other_formulas": [{"formula": "Ba(IO3)2", "space_group": "C2/c", "share_of_atoms": 0.375, "formation_energy_eV_per_atom": -1.139, "structure_is_from": "the Materials Project"}, {"formula": "Al2O3", "space_group": "R-3c", "share_of_atoms": 0.278, "formation_energy_eV_per_atom": -3.308, "structure_is_from": "the Materials Project"}, {"formula": "Ba5I2O12", "space_group": "Pnma", "share_of_atoms": 0.264, "formation_energy_eV_per_atom": -2.07, "structure_is_from": "the Materials Project"}, {"formula": "O2", "space_group": "C2/m", "share_of_atoms": 0.083, "formation_energy_eV_per_atom": -0.028, "structure_is_from": "the Materials Project"}], "energy_above_that_mixture_meV_per_atom": -50}, "notes_on_the_results": {"notes": ["Through its 6 O, Ba shares corners with 6 Al and 6 I. Through its 6 O, Al shares edges with 3 I, and corners with 6 Ba. Through its 6 O, I shares edges with 3 Al, and corners with 6 Ba.", "The relaxed crystal is itself among the listed phases, one from Alexandria.", "No moments survive from a start with parallel spins.", "The band gap is indirect, from a point near k = (0.21, 0.04, 0.05) to Γ. The least direct gap lies at Γ. Here k is in the reciprocal axes of the conventional cell."]}, "run_times": {"relaxation_and_ground_state": ["Our DFT code, r²SCAN single point, 3 runs (9 atoms): from 11 s (81 k-points, spin-polarised) to 14 s (448 k-points) on 4 vCPUs (Intel Xeon), summing to 36 s.", "Our DFT code, r²SCAN relaxation (9 atoms, 81 k-points, 6 steps): 16 s on 4 vCPUs (Intel Xeon).", "Our DFT code, r²SCAN single point with band energies, 2 runs (9 atoms, 81 k-points): 9 s (bands at 15 k-points) and 14 s (bands at 66 k-points) on 4 vCPUs (Intel Xeon).", "Our DFT code, r²SCAN+SOC single point with band energies (9 atoms, 4×4×4 k-mesh, bands at 11 k-points): 26 s on 4 vCPUs (Intel Xeon).", "Together these used 6.7 vCPU-minutes."]}}